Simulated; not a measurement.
{"formula": "SrZrPt2Zn2", "space_group": "P-3m1", "property": "orbital make-up of the electronic states", "method": {"name": "r²SCAN, with Löwdin's projections of the states", "program": "our DFT code", "known_error": "In our tests on 61 crystals, our DFT code and VASP agreed within 0.05 eV on a centre and 1 point on a share nine times in ten, but another choice of orbitals often changes a share by 10 to 60% of itself, and typically moves a centre by 0.1 eV, or by 0.3 for an early metal's d and 0.7 for a metal's p."}, "notes": ["Our DFT code projects the states on free atoms' orbitals, made orthogonal by Löwdin's method, and our own script averages over energy, so counts and shares are approximate.", "A shell's centre is the mean energy of the middle 80% of its filled states, over all its element's atoms, and its marks are the means around their 10% and 90% points. Its count includes its share of the bonds, so a formally empty shell has one too.", "In our tests against measurement (in arXiv:1505.05245 and arXiv:2007.11150), r²SCAN put the d states of Zn and Cd 1.6 to 3.2 eV too high.", "Energies are from the Fermi level, and states are counted down to −12 eV, or −17 for Zr 4d and Zn 3d. A shell may have gaps between its marks, so its centre is a mean and needn't be a level. Weight in a distant band can pull a mark far out, and the centre too.", "Densities of states are of both spins, and are converged to about 5%, except beside narrow peaks and in dips. Those at the Fermi level are averaged over about 0.1 eV, so beside a steep edge they take in its tail.", "The empty d shell of Sr is projected on for the shares, and not for the counts.", "The d shell of Sr is wide enough to take in part of the neighbours' states, so its weight at the Fermi level can be too high.", "These states are calculated without spin–orbit coupling, which would split Pt 5d."], "caution": "Some of these results are doubtful; see the notes after them.", "values": {"filled_shells": {"Zr 4d": {"electrons_per_atom": 3.2, "centre_eV": -2.79, "lower_mark_eV": -6.1, "upper_mark_eV": -0.3}, "Pt 5d": {"electrons_per_atom": 9.2, "centre_eV": -3.4, "lower_mark_eV": -5.1, "upper_mark_eV": -2.4}, "Zn 3d": {"electrons_per_atom": 10.0, "centre_eV": -7.39, "lower_mark_eV": -7.6, "upper_mark_eV": -6.9}}, "states_at_the_fermi_level_per_eV_per_atom": 0.64, "mean_states_per_eV_per_atom_in_ranges_from_the_fermi_level": {"−1.5 to 0 eV": 0.39, "−0.3 to 0 eV": 0.54, "0 to 0.3 eV": 0.67, "0 to 1.5 eV": 0.55}, "shares_at_the_fermi_level_percent": {"Zr 4d": 31, "Sr 4d": 15, "Pt 5d": 12, "Zn 3d": 1, "the rest": 42}, "states_at_the_fermi_level_per_eV_per_atom_of_its_element": {"Sr 4d": 0.55, "Zr 4d": 1.19, "Pt 5d": 0.23, "Zn 3d": 0.01}}, "structure": {"cell": {"a": 4.387, "c": 7.458}, "sites": [["Sr", "1a", 0, 0, 0], ["Zr", "1b", 0, 0, 0.5], ["Pt", "2d", "1/3", "2/3", 0.3153], ["Zn", "2d", "1/3", "2/3", 0.6994]], "relaxed_in": "r²SCAN", "starting_structure": "a calculated one from the Alexandria database"}, "ground_state": {"method": "r²SCAN", "program": "our DFT code", "energy_above_hull_meV_per_atom": 47, "magnetic_order": "none"}, "notes_on_the_results": {"notes": ["Within 1.5 eV of the Fermi level the density of states, per eV and atom and averaged over about 0.1 eV, is highest (0.79) at +0.30 eV. It stays above half of that from −0.68 to +0.93 eV. Within 1.5 eV of the Fermi level it is lowest (0.20) at −1.15 eV.", "The rest of the states lies in shells that aren't named, such as most elements' outer s, or in no orbital, as between the atoms. At the Fermi level it is so large that the named shells are a poor description. Most metals' empty p shells aren't projected on, so their neighbours' counts and shares take in part of that weight."]}, "run_times": {"this_property": ["Our DFT code, r²SCAN single point with density of states, 2 runs (6 atoms, 405 k-points, 2,601-point k-mesh for the density of states): 8 to 12 s each on 16 vCPUs (AMD EPYC).", "Of these, the runs added for the analysis of the shells (methods run: r²SCAN) used 3.2 vCPU-minutes.", "Of these, the runs added for the analysis of the Fermi level (methods run: r²SCAN) used 2.1 vCPU-minutes.", "A calculation may also rest on runs that weren't added for it."]}}